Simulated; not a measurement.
{"property": "hyperfine couplings of a paramagnetic defect, as ESR and ENDOR would see them", "host": "bixbyite Y₂O₃", "formula": "Y2O3", "defect": "Ca on a site of Y next to an interstitial H", "symbol": "Ca_Y–H_i", "charge": 1, "spin_S": "1/2", "lies_on": "site 2 of Y's 2 kinds (6 O at a mean 2.28 Å in the crystal)", "method": "Every coupling is calculated by DFT, and not measured, in the plane-wave PAW program VASP 6.6.1 (a patched build), with the tensors as in Szász, Hornos, Marsman and Gali (Phys. Rev. B 88, 075202). Each is under its method's name: the screened hybrid HSE06; DD-PBE0, an unscreened hybrid with a share of 1/ε∞ = 0.267 of exact exchange (with ε∞ from r²SCAN in our DFT code); the meta-GGA r²SCAN; or the GGA PBEsol. With less exact exchange a trapped carrier tends to spread further. The cell has 160 sites, on r²SCAN's lattice from our DFT code, with the Γ point alone, a cutoff of 400 eV and the PAW files Ca_sv_GW, H, O and Y_sv. The starting structure and the spin came from an earlier search over sites, shapes and spins, in r²SCAN and HSE06 in our DFT code. HSE06 relaxed it at that spin, aiming at forces under 0.05 eV/Å. Each method was then made self-consistent at that one structure and spin, from HSE06's orbitals. The contact term includes VASP's perturbative term for the core's polarisation at O, which VASP finds with a GGA's potential in every method. It leaves out the frozen core's polarisation at Ca and Y. The calculation is scalar-relativistic, with no spin–orbit coupling, and so has no g shift and no orbital term. It has no vibrations either. Nuclear spins, moments and abundances are from EasySpin's table, after Stone (IAEA INDC(NDS)-0658 and 0650).", "lab_check": "For nuclei other than transition-metal guests' own, the method passed its check against 73 measured couplings of 45 centres: HSE06's median error in a coupling's size was 7%, with 65 within 30%. DD-PBE0's was 7%, r²SCAN's 10% and PBEsol's 19%. HSE06's median error in 16 measured quadrupole couplings' sizes was 8%, and 58 of 71 centres had the point group of their source's model. Signs weren't checked, and many of the measured values were read from abstracts or from others' tables. Another 8 measured centres have no finished calculation.", "known_error": "In tests in HSE06 on a few centres, the largest coupling of the atom with the most spin changed by up to 7% in a cell twice as large (5 centres, in SiC, AlN, Si₃N₄ and HfO₂), by up to 3% with a higher cutoff and finer grids (9 centres), and by under 1% when relaxed further (10). In the first two of those tests, weaker couplings changed by up to 11% and 6%. All of those were at the Γ point. For five more centres in smaller cells of InGaZnO₄, In₂O₃ and ZnO, three of them at a mean-value point, the higher cutoff and finer grids changed none by over 4%. In narrower gaps the spin reaches further, and the errors are larger: for Se⁺ in Si, in PBEsol, 512 sites on a mesh changed the nearest Si's coupling by about 20%, and a weaker one by over a factor of two. Each PAW file was tested on a few small radicals or free ions, against all-electron X2C in PySCF in the same functional, with the coupling's operator by our own code. Each isotope below has VASP's error in a for the worst test with s-like spin, and for the worst with pure p or d spin, whose a comes from polarisation alone, where there was such a test. Those errors are percentages of the all-electron HSE06 value, and a positive one lies on the side away from zero. With p or d spin, much of r²SCAN's and PBEsol's difference from HSE06 in a is this error in the core's treatment, so b and the atoms' spins compare the functionals more fairly. The field gradients weren't tested in that way. Quadrupole couplings of B, Zn, Ga, Ge and In may be somewhat off. Searching 61 defects again, with three times the random moves, found a lower state at 7 of their 183 stable charges (4%).", "definitions": "Couplings are for H = S·A·I, with the state's whole spin S, and include the sign of the isotope's magnetic moment. The isotropic part a is the contact term. The axial part b is half of the dipolar principal value of largest size, so an axial tensor has a + 2b along its axis and a − b across it. At g = 2, 28.0 MHz splits a line by 1 mT. Vzz is the electric field gradient's principal value of largest size, and η is |Vxx − Vyy|/|Vzz|. In the methods other than HSE06, b and Vzz are from the principal values whose axes lie nearest to HSE06's. An atom's spin is the net spin, in electrons, of all the space that is nearer to it than to any other atom, so a vacancy's is shared among its neighbours. The parts by angular momentum are those within its PAW sphere, which misses much of a diffuse orbital and can take in some of a neighbour's. Places are in Å from the defect's middle. They and the axes are in the Cartesian frame of the primitive cell below. A small v is a vacancy.", "structure_in_HSE06": {"in_words": "One H lies between the sites, with 1 O at 0.99 Å. One Ca lies on a 6-fold site of Y, with 6 O at 2.21 to 2.67 Å. Those two atoms are 3.65 Å apart.", "atoms_as_element_x_y_z_spin": ["H 1.07 -1.18 -0.88 0.00", "Ca -1.07 1.18 0.88 0.00", "O 0.46 -0.50 -0.52 0.00", "O 2.31 -2.50 -0.38 0.00", "O -2.58 0.11 -0.34 0.01", "O -2.55 2.33 2.12 0.04", "O -0.11 2.61 -0.70 0.03", "Y 1.37 -1.45 1.42 0.00", "O -0.10 -0.15 2.54 0.02", "O 0.39 2.91 2.26 0.80", "Y -1.42 -1.11 -1.84 0.00", "Y 1.34 1.31 -1.84 0.00", "O -0.15 -2.69 -2.80 0.00", "O 2.80 -0.14 -2.80 0.00", "O -0.07 0.19 -3.25 0.00", "Y 1.33 -4.09 -1.76 0.00", "Y 3.99 -1.76 -1.76 0.00"]}, "spin_on_all_atoms_by_element": {"HSE06": {"Ca": 0.0, "H": 0.0, "O": 1.03, "Y": -0.03}, "DD-PBE0": {"Ca": 0.0, "H": 0.0, "O": 1.02, "Y": -0.03}, "r²SCAN": {"Ca": 0.0, "H": 0.0, "O": 1.03, "Y": -0.03}, "PBEsol": {"Ca": 0.0, "H": 0.0, "O": 1.02, "Y": -0.02}}, "isotopes": {"⁴³Ca": {"I": "7/2", "γ/2π_MHz/T": -2.869, "Q_barn": -0.0408, "natural_abundance_percent": 0.135, "tests_on_radicals": {"with s-like spin": {"all_electron_a_in_HSE06_MHz": -299, "VASP's_error_percent": {"HSE06": 2, "r²SCAN": 3, "PBEsol": 3}}, "VASP's_error_in_b_in_HSE06_percent": -3}}, "¹H": {"I": "1/2", "γ/2π_MHz/T": 42.577, "natural_abundance_percent": 99.9885, "tests_on_radicals": {"with s-like spin": {"all_electron_a_in_HSE06_MHz": 1440, "VASP's_error_percent": {"HSE06": 0, "r²SCAN": 1, "PBEsol": 0}}}}, "¹⁷O": {"I": "5/2", "γ/2π_MHz/T": -5.774, "Q_barn": -0.0256, "natural_abundance_percent": 0.038, "tests_on_radicals": {"with s-like spin": {"all_electron_a_in_HSE06_MHz": -275, "VASP's_error_percent": {"HSE06": 3, "r²SCAN": 15, "PBEsol": 6}}, "with pure p spin": {"all_electron_a_in_HSE06_MHz": -58.8, "VASP's_error_percent": {"HSE06": 5, "r²SCAN": 69, "PBEsol": 19}}, "VASP's_error_in_b_in_HSE06_percent": 2}}, "⁸⁹Y": {"I": "1/2", "γ/2π_MHz/T": -2.095, "natural_abundance_percent": 100.0, "tests_on_radicals": {"with pure d spin": "none", "with s-like spin": {"all_electron_a_in_HSE06_MHz": -782, "VASP's_error_percent": {"HSE06": 3, "r²SCAN": 4, "PBEsol": 3}}, "VASP's_error_in_b_in_HSE06_percent": 8}}}, "about_the_shells": "No symmetry was imposed on the runs. The approximate point group has those of the crystal's operations that keep the nearby atoms within 0.07 Å (0.2 Å in a flexible network, if its bonds match), and the main spins and their couplings within 15%, in HSE06 or on a mesh if one was run. Spins and tensors are averaged over it, since the supercell and its k-point often have less symmetry than the defect. Where they split like nuclei by more than that, the group found is too low. A shell is the nuclei of one element that lie about as far from the defect's middle and whose principal values match within about 5% of the largest, by symmetry or by chance. Its values are their mean, and its place, neighbours and axis are those of one of them. Only the defect's own atoms, those with the most spin and the most strongly coupled are given, and none that lies nearly as close to the defect's image in the next cell. The values are for one frozen structure, whose spin can be gathered on fewer atoms than ESR finds. A real centre that hops or tunnels between like distortions shows their average, and one on another of the host's sites may differ.", "approximate_point_group": "C1", "shells": [{"nucleus": "⁴³Ca", "count": 1, "role": "the defect's own", "place_Å": "-1.07 1.18 0.88", "from_the_nearest_atom_with_the_most_spin_Å": 2.65, "neighbours": "6 O at 2.21 to 2.67 Å", "spin_on_each_atom": {"HSE06": 0.002, "DD-PBE0": 0.002, "r²SCAN": -0.001, "PBEsol": -0.001}, "spin_in_its_sphere_in_HSE06": {"s": -0.003, "p": 0.001}, "isotropic_a_MHz": {"HSE06": 5.17, "DD-PBE0": 5.01, "r²SCAN": 4.76, "PBEsol": 3.34}, "axial_b_MHz": {"HSE06": -0.95, "DD-PBE0": -0.98, "r²SCAN": -0.76, "PBEsol": -0.51}, "principal_values_in_HSE06_MHz": [6.13, 6.11, 3.28], "axis_of_b_in_HSE06": "0.67 0.59 0.45", "quadrupole_coupling_eQVzz/h_MHz": {"HSE06": 1.59, "DD-PBE0": 1.6, "r²SCAN": 1.58, "PBEsol": 1.63}, "η_in_HSE06": 0.31}, {"nucleus": "¹H", "count": 1, "role": "the defect's own", "place_Å": "1.07 -1.18 -0.88", "from_the_nearest_atom_with_the_most_spin_Å": 5.2, "neighbours": "1 O at 0.99 Å and 3 Y at 2.33 to 2.69 Å", "spin_on_each_atom": {"HSE06": 0.0, "DD-PBE0": 0.0, "r²SCAN": 0.0, "PBEsol": 0.0}, "isotropic_a_MHz": {"HSE06": -0.03, "DD-PBE0": -0.03, "r²SCAN": -0.05, "PBEsol": -0.05}, "axial_b_MHz": {"HSE06": 0.52, "DD-PBE0": 0.53, "r²SCAN": 0.46, "PBEsol": 0.38}, "principal_values_in_HSE06_MHz": [1.02, -0.55, -0.55], "axis_of_b_in_HSE06": "-0.17 0.78 0.61"}, {"nucleus": "¹⁷O", "count": 1, "role": "the one with the most spin in HSE06", "place_Å": "0.39 2.91 2.26", "neighbours": "3 Y at 2.30 to 2.42 Å and 1 Ca at 2.65 Å", "spin_on_each_atom": {"HSE06": 0.801, "DD-PBE0": 0.821, "r²SCAN": 0.642, "PBEsol": 0.485}, "spin_in_its_sphere_in_HSE06": {"s": 0.011, "p": 0.635}, "isotropic_a_MHz": {"HSE06": -39.0, "DD-PBE0": -40.0, "r²SCAN": -72.5, "PBEsol": -17.4}, "core's_part_of_a_in_HSE06_MHz": 99.4, "axial_b_MHz": {"HSE06": -117, "DD-PBE0": -119, "r²SCAN": -95.1, "PBEsol": -69.5}, "principal_values_in_HSE06_MHz": [-272, 78.3, 77.0], "axis_of_b_in_HSE06": "0.62 0.61 0.50", "quadrupole_coupling_eQVzz/h_MHz": {"HSE06": -14.7, "DD-PBE0": -15.1, "r²SCAN": -11.6, "PBEsol": -8.22}, "η_in_HSE06": 0.05}, {"nucleus": "¹⁷O", "count": 1, "place_Å": "2.33 4.99 2.17", "from_the_nearest_atom_with_the_most_spin_Å": 2.85, "neighbours": "4 Y at 2.25 to 2.40 Å", "spin_on_each_atom": {"HSE06": 0.094, "DD-PBE0": 0.086, "r²SCAN": 0.13, "PBEsol": 0.136}, "spin_in_its_sphere_in_HSE06": {"s": 0.003, "p": 0.086}, "isotropic_a_MHz": {"HSE06": -14.7, "DD-PBE0": -14.7, "r²SCAN": -20.9, "PBEsol": -9.74}, "core's_part_of_a_in_HSE06_MHz": 13.8, "axial_b_MHz": {"HSE06": -16.1, "DD-PBE0": -15.0, "r²SCAN": -21.1, "PBEsol": -20.6}, "principal_values_in_HSE06_MHz": [-46.9, 1.5, 1.2], "axis_of_b_in_HSE06": "0.65 0.73 -0.22", "quadrupole_coupling_eQVzz/h_MHz": {"HSE06": -1.76, "DD-PBE0": -1.63, "r²SCAN": -2.29, "PBEsol": -2.25}, "η_in_HSE06": 0.67}, {"nucleus": "¹⁷O", "count": 1, "place_Å": "-2.55 2.33 2.12", "from_the_nearest_atom_with_the_most_spin_Å": 3.0, "neighbours": "1 Ca at 2.24 Å and 3 Y at 2.27 to 2.29 Å", "spin_on_each_atom": {"HSE06": 0.04, "DD-PBE0": 0.037, "r²SCAN": 0.064, "PBEsol": 0.075}, "spin_in_its_sphere_in_HSE06": {"s": 0.001, "p": 0.037}, "isotropic_a_MHz": {"HSE06": -4.96, "DD-PBE0": -4.98, "r²SCAN": -8.25, "PBEsol": -3.45}, "core's_part_of_a_in_HSE06_MHz": 6.0, "axial_b_MHz": {"HSE06": -7.14, "DD-PBE0": -6.64, "r²SCAN": -10.4, "PBEsol": -11.3}, "principal_values_in_HSE06_MHz": [-19.2, 2.22, 2.12], "axis_of_b_in_HSE06": "0.98 0.21 0.03", "quadrupole_coupling_eQVzz/h_MHz": {"HSE06": 0.72, "DD-PBE0": 0.7, "r²SCAN": 0.89, "PBEsol": 0.87}, "η_in_HSE06": 0.84}, {"nucleus": "¹⁷O", "count": 1, "place_Å": "-0.11 2.61 -0.70", "from_the_nearest_atom_with_the_most_spin_Å": 3.01, "neighbours": "3 Y at 2.25 to 2.29 Å and 1 Ca at 2.33 Å", "spin_on_each_atom": {"HSE06": 0.034, "DD-PBE0": 0.032, "r²SCAN": 0.055, "PBEsol": 0.068}, "spin_in_its_sphere_in_HSE06": {"s": 0.001, "p": 0.031}, "isotropic_a_MHz": {"HSE06": -4.27, "DD-PBE0": -4.23, "r²SCAN": -6.98, "PBEsol": -2.97}, "core's_part_of_a_in_HSE06_MHz": 5.06, "axial_b_MHz": {"HSE06": -6.1, "DD-PBE0": -5.67, "r²SCAN": -8.9, "PBEsol": -10.1}, "principal_values_in_HSE06_MHz": [-16.5, 1.85, 1.82], "axis_of_b_in_HSE06": "0.21 0.16 0.96", "quadrupole_coupling_eQVzz/h_MHz": {"HSE06": -1.17, "DD-PBE0": -1.16, "r²SCAN": -1.3, "PBEsol": -1.26}, "η_in_HSE06": 0.29}, {"nucleus": "¹⁷O", "count": 1, "place_Å": "-0.10 -0.15 2.54", "from_the_nearest_atom_with_the_most_spin_Å": 3.11, "neighbours": "3 Y at 2.25 to 2.28 Å and 1 Ca at 2.34 Å", "spin_on_each_atom": {"HSE06": 0.021, "DD-PBE0": 0.019, "r²SCAN": 0.034, "PBEsol": 0.041}, "spin_in_its_sphere_in_HSE06": {"s": 0.001, "p": 0.02}, "isotropic_a_MHz": {"HSE06": -2.72, "DD-PBE0": -2.71, "r²SCAN": -4.45, "PBEsol": -2.01}, "core's_part_of_a_in_HSE06_MHz": 3.19, "axial_b_MHz": {"HSE06": -3.91, "DD-PBE0": -3.67, "r²SCAN": -5.67, "PBEsol": -6.28}, "principal_values_in_HSE06_MHz": [-10.5, 1.19, 1.18], "axis_of_b_in_HSE06": "0.08 0.99 -0.15", "quadrupole_coupling_eQVzz/h_MHz": {"HSE06": -0.87, "DD-PBE0": -0.88, "r²SCAN": -0.87, "PBEsol": -0.79}, "η_in_HSE06": 0.56}, {"nucleus": "⁸⁹Y", "count": 1, "place_Å": "1.37 3.92 0.44", "from_the_nearest_atom_with_the_most_spin_Å": 2.3, "neighbours": "6 O at 2.24 to 2.30 Å", "spin_on_each_atom": {"HSE06": -0.013, "DD-PBE0": -0.012, "r²SCAN": -0.012, "PBEsol": -0.009}, "spin_in_its_sphere_in_HSE06": {"s": -0.002, "p": -0.006, "d": -0.014}, "isotropic_a_MHz": {"HSE06": 8.21, "DD-PBE0": 8.16, "r²SCAN": 7.93, "PBEsol": 6.37}, "axial_b_MHz": {"HSE06": -0.12, "DD-PBE0": -0.14, "r²SCAN": 0.06, "PBEsol": 0.29}, "principal_values_in_HSE06_MHz": [8.42, 8.25, 7.97], "axis_of_b_in_HSE06": "-0.62 0.78 0.02"}], "agreement_between_methods": {"about": "Each is against HSE06. The overlap is 1 − Σ|s − s′|/Σ(|s| + |s′|) over all atoms, and is 1 where their spins are the same. The counts and the mean are over the shells above that have a principal value of 5 MHz or more in HSE06, and the mean is of the changes' sizes, in the principal value whose axis lies nearest to that of HSE06's largest. DD-PBE0 has nearly HSE06's share of exact exchange in this host, so their agreement is little test.", "DD-PBE0": {"overlap_of_the_atoms'_spins": 0.98, "shells_with_the_same_sign_of_a": "7 of 7", "same_strongest_shell": true, "mean_change_in_the_largest_principal_value_percent": 4}, "r²SCAN": {"overlap_of_the_atoms'_spins": 0.85, "shells_with_the_same_sign_of_a": "7 of 7", "same_strongest_shell": true, "mean_change_in_the_largest_principal_value_percent": 28}, "PBEsol": {"overlap_of_the_atoms'_spins": 0.7, "shells_with_the_same_sign_of_a": "7 of 7", "same_strongest_shell": true, "mean_change_in_the_largest_principal_value_percent": 31}}, "host_crystal": {"space_group": "Ia-3", "primitive_cell_Å": ["5.3045 5.3045 5.3045", "5.3045 -5.3045 -5.3045", "-5.3045 5.3045 -5.3045"], "supercell_matrix": [[-1, 1, 0], [0, -1, 1], [1, 2, 1]], "nearest_image_Å": 15}, "run_times": ["a rough start in PBEsol or PBEsol+U, an HSE06 relaxation, and the couplings in HSE06 and then in the three other methods, in VASP (161 atoms): 6,894 s on 32 vCPUs (Intel Xeon)."]}